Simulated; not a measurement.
{"formula": "Hf3Nb3Al2", "space_group": "Pmmm", "property": "relaxed structure and formation energy", "method": {"name": "r²SCAN", "program": "dft", "known_error": "On alloys and other crystals with few anions or none in our tests, it missed measured formation enthalpies by 0.05 eV per atom and volumes by 1.5% on average. Its competing phases and elements may have used any of our builds. Put on one zero, their energies agreed within 0.13 meV per atom in nine of ten, but about one magnetic run in fifty ended in another state."}, "notes": ["A learned potential took the relaxation's first steps, and DFT finished it. No distortion of lower symmetry was looked for, except any that an order of spins or orbitals brings, so the crystal may be unstable against one.", "The values with spin–orbit coupling rest on a further run, with no atom moved. All the others leave it out.", "The hull is built from a list of measured and predicted phases of these elements, in the same method. Most of those were relaxed by a learned potential and then loosely by DFT, which in a few left the potential's cell as it was.", "In our tests the cohesive energies of 22 transition metals missed by 0.4 eV per atom on average, and a compound carries its elements' errors in proportion.", "The states at the Fermi level are averaged over about 0.1 eV.", "A label such as Hf1 counts that element's sites, in the structure's order.", "The formation energy is relative to hcp Hf, bcc Nb and fcc Al.", "Our list of phases has no other structure of this formula, so none was compared."], "structure": {"cell": {"a": 4.344, "b": 4.614, "c": 7.498}, "sites": [["Hf", "1a", 0, 0, 0], ["Hf", "1c", 0, 0, 0.5], ["Hf", "1f", 0.5, 0.5, 0], ["Nb", "1h", 0.5, 0.5, 0.5], ["Nb", "2r", 0, 0.5, 0.257], ["Al", "2s", 0.5, 0, 0.254]], "relaxed_in": "r²SCAN", "before_relaxation": {"source": "a calculated one from the Alexandria database", "space_group": "Pmmm", "cell": {"a": 4.372, "b": 4.581, "c": 7.572}, "sites": [["Hf", "1a", 0, 0, 0], ["Hf", "1c", 0, 0, 0.5], ["Hf", "1f", 0.5, 0.5, 0], ["Nb", "1h", 0.5, 0.5, 0.5], ["Nb", "2r", 0, 0.5, 0.2567], ["Al", "2s", 0.5, 0, 0.2544]]}}, "values": {"formation_energy_eV_per_atom": -0.218, "energy_above_hull_meV_per_atom": 52, "cohesive_energy_eV_per_atom": 5.91, "band_gap_eV": 0.0, "states_at_fermi_level_per_eV_per_atom": 0.98, "unenhanced_sommerfeld_coefficient_mJ_per_K2_per_mol_of_atoms": 2.31, "density_g_per_cm3": 9.59, "volume_Å3_per_atom": 18.79, "magnetic_order": "none", "formation_energy_with_spin_orbit_eV_per_atom": -0.222, "band_gap_with_spin_orbit_eV": 0.0, "states_at_fermi_level_with_spin_orbit_per_eV_per_atom": 0.96, "dimensions_of_bonding": 3, "is_polar": false, "nearest_neighbours_Å": {"Nb–Nb": 2.83, "Hf–Al": 2.85, "Hf–Nb": 2.9}, "neighbours": {"Hf1": "4 Al at 2.89 Å, 4 Nb at 3.01 Å and 4 Hf at 3.17 Å [cuboctahedron]", "Hf2": "4 Al at 2.85 Å and 8 Nb (4 at 2.94 and 4 at 3.17 Å) [cuboctahedron]", "Hf3": "4 Nb at 2.90 Å, 4 Al at 2.99 Å and 4 Hf at 3.17 Å [cuboctahedron]", "Nb1": "4 Nb at 2.83 Å, 4 Al at 2.95 Å and 4 Hf at 3.17 Å [cuboctahedron]", "Nb2": "2 Nb at 2.83 Å, 6 Hf (2 at 2.90, 2 at 2.94 and 2 at 3.01 Å) and 4 Al at 3.17 Å", "Al": "6 Hf (2 at 2.85, 2 at 2.89 and 2 at 2.99 Å) and 6 Nb (2 at 2.95 and 4 at 3.17 Å) [cuboctahedron]"}, "shortest_distances_of_other_pairs_Å": {"Al–Al": 3.69}, "lowest_mixture_of_other_formulas": [{"formula": "Hf2Nb2Al3", "space_group": "P6/mmm", "share_of_atoms": 0.583, "formation_energy_eV_per_atom": -0.462, "structure_is_by_analogy": true}, {"formula": "Hf", "share_of_atoms": 0.208}, {"formula": "Nb", "share_of_atoms": 0.208}], "energy_above_that_mixture_meV_per_atom": 52}, "notes_on_the_results": {"notes": ["No lower state came from starting with parallel or opposed spins."]}, "run_times": {"relaxation_and_ground_state": ["The learned potential PET-MAD, first guess at the structure, which DFT may not use (8 atoms): 16 s on 4 vCPUs (AMD EPYC).", "r²SCAN single point, 17 runs (8 atoms): from 11 s (216 k-points, light settings) to 30 s (216 k-points, spin-polarised, light settings) on 4 vCPUs (AMD EPYC), summing to 6.0 min.", "r²SCAN single point, 4 runs (16 atoms, spin-polarised, light settings): from 11 s to 13 s (both of those: 108 k-points) on 16 vCPUs (AMD EPYC), summing to 48 s.", "r²SCAN relaxation (8 atoms, 280 k-points, 8 steps): 15 s on 16 vCPUs (AMD EPYC).", "r²SCAN single point with band energies (8 atoms, 288 k-points, bands at 254 k-points): 10 s on 16 vCPUs (AMD EPYC).", "r²SCAN single point with density of states (8 atoms, 128 k-points, 1,024-point k-mesh for the density of states): 25 s on 4 vCPUs (AMD EPYC).", "r²SCAN+SOC single point with density of states (8 atoms, 128 k-points, 1,024-point k-mesh for the density of states): 39 s on 16 vCPUs (AMD EPYC).", "Together these used 57 vCPU-minutes."]}}